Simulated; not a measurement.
{"material": "amorphous SiO₂/largely crystalline HfO₂ with an oxide layer of 50% Mg and 50% Tm, at 3.6×10¹⁴ cations/cm²", "family": "thinner and thicker dipole layers between amorphous silica and largely crystalline hafnia", "design": {"dopant": "Mg", "codopant": "Tm", "share": 50, "cations": 4}, "added_cations_1e14_per_cm2": {"Mg": 1.81, "Tm": 1.81}, "method": "Learned potentials made this structure. NEP89 quenched the two films, and PET-MAD relaxed them, and then, with every mass set to 25 u, melted the middle of the stack at 5000 K, held it at 3200 K for 4.5 ps, cooled it to 1400 K in 9 ps and then to 100 K, and relaxed it. r²SCAN in our DFT code at 500 eV (PAW, Γ point, dipole correction) then relaxed it for up to 12 steps, towards 0.12 eV/Å. Atoms tagged 0 stayed where the potentials put them, and those tagged 2 moved as one body. The undoped stacks' and crystalline oxides' values were calculated beforehand in our DFT code, with the same PAW files. A threshold shift is the vacuum step of a blank, which is the same stack with a layer of HfO₂, less this stack's. The learned potential is poor for open 4f shells, so it melted Lu in place of Tm, and only the DFT relaxation tells the two apart. There Tm is trivalent, with its 4f electrons held in the core, so their levels are left out of the gap. The blank's layer has as many cations as this one. What HSE06 adds to the blank is taken from a blank with eight. No cell was tested for whether bonds still join the silica to the hafnia.", "check_against_measurements": "At this dose the method failed its check. With La, Al and Y, mean shifts from the blank were 0.165 V off, where predicting no shift gives 0.166, though the three came out in the measured order. From the stack with no layer, which wasn't the check's zero, they were 0.05 V off. The measured values were interpolated or scaled from other doses, and the other elements and quantities are unchecked at this one. Measured with Mg alone, in other stacks: −0.2 V (Ritzenthaler et al., ICICDT 2015) and −0.5 V (Sato et al., VLSI Symposium 2008), both at unknown doses. No measured shift was compared for Tm.", "limits": "There is no silicon channel, gate metal or fixed charge, and the layer was put at the interface by hand. The potentials have no explicit long-range electrostatics. PET-MAD's energies favour large dipoles more than r²SCAN's do, so it probably exaggerates differences between layers. The slab's free faces can set its gap. The melt's height is fixed by an assumed volume for each oxide, which the added thickness mostly repeats.", "note": "This is one small glass. Its step scatters from glass to glass by 0.6 to 1.2 V, depending on the layer, so only the mean of many is a prediction. A state's shares are as our DFT code divides it among the atoms, and another division would give other shares.", "caution": "Some of these results are doubtful; see the notes after them.", "zero_of_the_shifts": "The blank only adds HfO₂ to HfO₂, which should shift nothing, yet its vacuum step lies 0.21 ± 0.05 V from that of the stack with no layer, for an unknown cause. So the zero of these shifts is unsure by about that much, and those from the blank were mostly more negative than the measured ones.", "threshold_shift_of_all_cells_V": {"mean": -0.26, "standard_error": 0.084, "cells": 127, "mean_from_the_stack_with_no_layer": -0.047}, "r2SCAN": {"vacuum_step_hafnia_less_silica_eV": -1.352, "slab_gap_eV": 3.859, "highest_filled_state_shares": {"O": 0.94, "Si": 0.04, "Hf": 0.0, "Tm": 0.0, "Mg": 0.02}, "lowest_empty_state_shares": {"O": 0.39, "Si": 0.0, "Hf": 0.6, "Tm": 0.0, "Mg": 0.0}, "threshold_shift_V": -0.18, "largest_force_left_eV_per_angstrom": 0.116, "dopants": {"Mg": {"effective_coordination_number": 4.33, "oxygen_bond_angstrom": 2.027, "share_of_its_oxygens_on_Si": 0.75, "share_of_its_oxygens_on_Hf": 0.62}, "Tm": {"effective_coordination_number": 5.74, "oxygen_bond_angstrom": 2.228, "share_of_its_oxygens_on_Si": 0.25, "share_of_its_oxygens_on_Hf": 0.92}}, "Si_O_Si_bridges": 42, "oxygens_on_one_Si": 11, "O_O_bonds": 0}, "structure_from_the_learned_potentials": {"cell_angstrom": [10.5, 10.5, 28.0], "elements": "O O O O O O Si O Si Si Si O O O O O Si Si Si O O O O O O Si Si Si O O O Si O O O O Si O O O O Si O O O O Si Si O O Si Si O O Si O O O O O Si Si Si Si O O O Si O O O Si O O Hf O O Hf Hf Hf O O O Hf O O O O Hf O O O Hf O O Hf O O O O Hf O Hf O O Hf O O O O O O Hf Hf Hf O Hf Hf O O O Hf Hf O Hf O O O Hf O Hf O O O O O O O O Hf Hf O O Hf O Tm O Mg Tm O Mg O O", "tags": "010001100100101110101101100111011110100001101111011100001100000110101010222211121121122122122121222111221222211122111111122211121211212121222211111111111", "positions_angstrom": [[2.609, 7.785, 8.529], [5.677, 6.06, 12.038], [5.663, 5.964, 8.746], [4.306, 8.141, 6.581], [8.296, 1.01, 6.418], [9.199, 5.082, 14.335], [9.805, 10.155, 12.642], [8.242, 5.737, 7.741], [5.286, 4.387, 8.68], [8.479, 3.336, 11.104], [10.488, 8.053, 6.695], [6.395, 3.799, 7.671], [3.677, 2.916, 12.312], [2.153, 3.563, 5.961], [5.168, 3.743, 10.167], [1.306, 9.79, 9.602], [0.37, 4.49, 12.335], [8.825, 5.439, 6.255], [1.299, 8.201, 9.34], [3.838, 4.085, 8.018], [4.439, 1.259, 10.199], [0.031, 6.053, 12.288], [0.274, 1.742, 6.251], [7.504, 2.091, 11.37], [5.854, 1.058, 13.043], [6.728, 1.001, 6.748], [0.624, 3.317, 6.495], [6.007, 2.054, 14.372], [7.543, 7.009, 10.081], [10.177, 0.554, 11.282], [6.477, 1.127, 8.376], [5.596, 0.324, 9.481], [1.206, 4.206, 13.674], [6.476, 10.31, 10.739], [7.665, 4.686, 10.996], [6.797, 8.0, 7.765], [0.482, 3.288, 9.593], [1.538, 8.068, 6.177], [9.853, 0.628, 8.445], [2.889, 5.972, 6.506], [6.051, 10.086, 6.324], [0.676, 7.532, 12.19], [1.259, 1.873, 9.726], [4.785, 4.361, 5.601], [6.458, 3.539, 13.885], [1.022, 4.181, 10.843], [4.406, 2.632, 10.994], [0.329, 0.542, 9.78], [9.567, 6.902, 5.957], [9.377, 3.098, 9.795], [7.036, 0.663, 12.001], [8.421, 6.509, 14.16], [9.976, 4.324, 5.925], [4.895, 9.647, 8.646], [7.15, 6.618, 8.558], [6.222, 2.207, 5.764], [10.021, 8.659, 12.082], [1.415, 7.468, 10.751], [7.487, 4.775, 5.492], [0.604, 3.731, 8.05], [3.409, 4.463, 6.484], [5.507, 8.925, 7.327], [6.265, 3.812, 6.05], [7.134, 6.185, 11.451], [1.537, 7.906, 13.49], [0.049, 7.833, 8.347], [9.518, 3.47, 12.382], [2.859, 7.511, 6.946], [8.063, 6.807, 12.631], [9.984, 9.557, 6.346], [10.48, 10.405, 14.108], [9.77, 0.587, 6.838], [8.876, 3.49, 20.494], [1.883, 8.741, 20.501], [7.127, 10.155, 20.979], [3.627, 1.095, 22.508], [0.091, 7.833, 17.429], [3.453, 0.671, 16.687], [1.971, 3.164, 18.394], [5.378, 2.242, 22.082], [1.858, 9.572, 16.388], [8.864, 4.82, 16.855], [3.632, 8.786, 22.459], [0.241, 0.999, 16.0], [3.875, 5.169, 14.817], [1.88, 6.02, 20.691], [7.129, 6.346, 22.503], [1.426, 6.315, 15.734], [7.128, 4.905, 20.978], [1.879, 3.492, 20.497], [0.193, 4.158, 18.76], [5.382, 3.488, 20.495], [3.628, 10.154, 20.983], [2.784, 7.142, 17.984], [8.878, 8.739, 20.497], [6.908, 5.927, 17.0], [0.13, 6.346, 22.506], [5.377, 0.768, 20.694], [7.129, 1.096, 22.504], [6.952, 2.249, 18.236], [0.181, 4.712, 15.691], [2.053, 4.009, 16.552], [8.878, 2.243, 22.079], [3.63, 3.537, 22.453], [3.569, 4.604, 18.776], [1.881, 7.49, 22.083], [1.879, 0.769, 20.693], [0.128, 1.097, 22.506], [3.63, 6.344, 22.504], [1.461, 1.41, 17.648], [9.368, 7.612, 14.837], [7.494, 7.509, 18.016], [0.129, 10.156, 20.982], [3.629, 4.905, 20.978], [9.05, 8.796, 18.264], [5.452, 10.37, 16.763], [5.342, 3.396, 18.43], [0.723, 8.123, 15.315], [7.266, 10.008, 18.777], [2.172, 1.413, 15.263], [5.397, 4.508, 16.83], [5.379, 7.492, 22.079], [1.879, 2.242, 22.081], [0.128, 8.787, 22.457], [3.518, 5.722, 16.748], [3.519, 9.884, 18.622], [7.092, 4.749, 18.844], [8.878, 0.766, 20.691], [1.784, 8.748, 18.335], [5.377, 8.74, 20.495], [7.425, 0.699, 17.041], [3.864, 2.109, 18.038], [5.379, 6.017, 20.689], [10.193, 2.76, 15.256], [7.126, 8.788, 22.454], [9.261, 1.815, 17.416], [7.129, 3.539, 22.456], [7.365, 1.618, 15.187], [0.126, 3.538, 22.453], [0.128, 4.906, 20.979], [8.879, 7.492, 22.082], [8.88, 6.018, 20.692], [0.134, 9.883, 18.979], [8.791, 3.472, 18.364], [7.019, 6.28, 14.978], [2.997, 3.246, 14.394], [9.034, 9.99, 16.616], [5.538, 5.354, 13.825], [5.444, 8.739, 18.209], [4.65, 1.963, 15.238], [8.473, 3.216, 14.288], [8.203, 10.429, 12.799], [5.153, 7.002, 16.973]]}, "structure_after_r2SCAN": {"cell_angstrom": [10.5, 10.5, 28.0], "elements": "O O O O O O Si O Si Si Si O O O O O Si Si Si O O O O O O Si Si Si O O O Si O O O O Si O O O O Si O O O O Si Si O O Si Si O O Si O O O O O Si Si Si Si O O O Si O O O Si O O Hf O O Hf Hf Hf O O O Hf O O O O Hf O O O Hf O O Hf O O O O Hf O Hf O O Hf O O O O O O Hf Hf Hf O Hf Hf O O O Hf Hf O Hf O O O Hf O Hf O O O O O O O O Hf Hf O O Hf O Tm O Mg Tm O Mg O O", "tags": "010001100100101110101101100111011110100001101111011100001100000110101010222211121121122122122121222111221222211122111111122211121211212121222211111111111", "positions_angstrom": [[2.609, 7.785, 8.529], [5.613, 6.044, 11.903], [5.663, 5.964, 8.746], [4.306, 8.141, 6.581], [8.296, 1.01, 6.418], [9.144, 5.053, 14.21], [9.771, 10.094, 12.563], [8.242, 5.737, 7.741], [5.286, 4.387, 8.68], [8.427, 3.31, 11.026], [10.488, 8.053, 6.695], [6.395, 3.799, 7.671], [3.584, 2.894, 12.224], [2.153, 3.563, 5.961], [5.169, 3.709, 10.146], [1.311, 9.776, 9.604], [0.284, 4.473, 12.258], [8.825, 5.439, 6.255], [1.3, 8.192, 9.33], [3.838, 4.085, 8.018], [4.445, 1.226, 10.181], [-0.095, 6.023, 12.158], [0.274, 1.742, 6.251], [7.468, 2.052, 11.29], [5.802, 1.02, 12.936], [6.728, 1.001, 6.748], [0.624, 3.317, 6.495], [5.931, 2.037, 14.243], [7.563, 7.016, 10.055], [10.17, 0.542, 11.258], [6.477, 1.127, 8.376], [5.607, 0.307, 9.469], [1.121, 4.209, 13.594], [6.501, 10.248, 10.688], [7.627, 4.668, 10.92], [6.797, 8.0, 7.765], [0.457, 3.261, 9.57], [1.538, 8.068, 6.177], [9.853, 0.628, 8.445], [2.889, 5.972, 6.506], [6.051, 10.086, 6.324], [0.606, 7.474, 12.098], [1.256, 1.858, 9.707], [4.785, 4.361, 5.601], [6.374, 3.514, 13.741], [0.991, 4.16, 10.805], [4.38, 2.606, 10.949], [0.332, 0.526, 9.766], [9.567, 6.902, 5.957], [9.35, 3.068, 9.734], [7.02, 0.628, 11.94], [8.344, 6.467, 14.066], [9.976, 4.324, 5.925], [4.895, 9.647, 8.646], [7.15, 6.618, 8.558], [6.222, 2.207, 5.764], [9.965, 8.615, 11.958], [1.417, 7.416, 10.71], [7.487, 4.775, 5.492], [0.604, 3.731, 8.05], [3.409, 4.463, 6.484], [5.507, 8.925, 7.327], [6.265, 3.812, 6.05], [7.087, 6.169, 11.376], [1.46, 7.82, 13.401], [0.049, 7.833, 8.347], [9.46, 3.431, 12.303], [2.859, 7.511, 6.946], [7.984, 6.815, 12.557], [9.984, 9.557, 6.346], [10.46, 10.269, 14.029], [9.77, 0.587, 6.838], [8.8, 3.383, 20.305], [1.807, 8.634, 20.312], [7.05, 10.047, 20.79], [3.55, 0.988, 22.319], [0.03, 7.741, 17.301], [3.384, 0.592, 16.508], [1.902, 3.086, 18.213], [5.302, 2.135, 21.893], [1.805, 9.498, 16.237], [8.738, 4.698, 16.67], [3.556, 8.679, 22.27], [0.161, 0.943, 15.868], [3.788, 5.133, 14.661], [1.803, 5.912, 20.502], [7.053, 6.238, 22.314], [1.335, 6.268, 15.606], [7.052, 4.797, 20.788], [1.803, 3.384, 20.307], [0.111, 4.076, 18.54], [5.305, 3.381, 20.306], [3.552, 10.047, 20.793], [2.768, 7.108, 17.826], [8.802, 8.632, 20.308], [6.82, 5.83, 16.849], [0.054, 6.238, 22.316], [5.301, 0.66, 20.504], [7.052, 0.989, 22.314], [6.861, 2.157, 18.033], [0.116, 4.659, 15.571], [1.998, 3.936, 16.375], [8.801, 2.135, 21.89], [3.554, 3.43, 22.264], [3.493, 4.525, 18.601], [1.804, 7.383, 21.894], [1.803, 0.662, 20.504], [0.052, 0.99, 22.317], [3.554, 6.236, 22.315], [1.382, 1.334, 17.492], [9.269, 7.576, 14.751], [7.414, 7.41, 17.86], [0.052, 10.049, 20.792], [3.553, 4.797, 20.788], [8.969, 8.701, 18.091], [5.377, 10.272, 16.574], [5.257, 3.302, 18.243], [0.629, 8.09, 15.192], [7.18, 9.913, 18.59], [2.097, 1.341, 15.112], [5.312, 4.421, 16.653], [5.303, 7.384, 21.89], [1.802, 2.135, 21.892], [0.052, 8.68, 22.268], [3.441, 5.664, 16.577], [3.449, 9.826, 18.465], [7.002, 4.646, 18.671], [8.802, 0.659, 20.502], [1.72, 8.682, 18.177], [5.301, 8.632, 20.305], [7.339, 0.597, 16.862], [3.776, 2.035, 17.853], [5.303, 5.909, 20.5], [10.127, 2.698, 15.116], [7.05, 8.68, 22.264], [9.177, 1.713, 17.261], [7.052, 3.431, 22.266], [7.287, 1.604, 15.062], [0.049, 3.431, 22.263], [0.052, 4.799, 20.789], [8.803, 7.384, 21.893], [8.803, 5.911, 20.502], [0.045, 9.806, 18.793], [8.698, 3.37, 18.183], [6.938, 6.204, 14.85], [2.901, 3.194, 14.279], [8.95, 9.894, 16.442], [5.446, 5.333, 13.678], [5.346, 8.64, 18.022], [4.577, 1.93, 15.105], [8.388, 3.199, 14.202], [8.184, 10.412, 12.756], [5.086, 6.92, 16.769]]}, "notes_on_the_results": {"known_limit": "Where our DFT code holds a lanthanide's 4f shell in the core, it uses pslibrary's PAW files with an added f projector. That projector was set by agreement with VASP, so a repeat in VASP isn't wholly independent. "}, "run_times": ["melt and quench of 2 cells with the learned potential PET-MAD, 64 runs (153 atoms): 1,889 to 3,567 s each on 4 vCPUs (AMD EPYC, Intel Xeon).", "r²SCAN relaxation in our DFT code, 128 runs (153 atoms): 100 to 646 s each on 16 vCPUs (AMD EPYC, Intel Xeon).", "HSE06 single point in our DFT code, 4 runs (153 atoms): 414 to 759 s each on 16 vCPUs (AMD EPYC)."]}